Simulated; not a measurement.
{"formula": "Ba2La4Sb3N2", "space_group": "I4/mmm", "property": "orbital make-up of the electronic states", "method": {"name": "r²SCAN+rVV10, with Löwdin's projections of the states", "program": "our DFT code", "known_error": "In our tests on 61 crystals, our DFT code and VASP agreed within 0.05 eV on a centre and 1 point on a share nine times in ten, but another choice of orbitals often changes a share by 10 to 60% of itself, and typically moves a centre by 0.1 eV, or by 0.3 for an early metal's d and 0.7 for a metal's p."}, "notes": ["Our DFT code projects the states on free atoms' orbitals, made orthogonal by Löwdin's method, and our own script averages over energy, so counts and shares are approximate.", "A shell's centre is the mean energy of the middle 80% of its filled states, over all its element's atoms, and its marks are the means around their 10% and 90% points. Its count includes its share of the bonds, so a formally empty shell has one too.", "What a shell has below the lowest energy that is counted, as in the 2s bands of N, O and F, is left out, so its count can be short.", "Energies are from the Fermi level, and states are counted down to −12 eV, or −17 for Ba 5p and Sb 5s. A shell may have gaps between its marks, so its centre is a mean and needn't be a level. Weight in a distant band can pull a mark far out, and the centre too.", "Densities of states are of both spins, and are converged to about 5%, except beside narrow peaks and in dips. Those at the Fermi level are averaged over about 0.1 eV, so beside a steep edge they take in its tail.", "The rest of the states lies in shells that aren't named, such as most elements' outer s, or in no orbital, as between the atoms. Most metals' empty p shells aren't projected on, so their neighbours' counts and shares take in part of that weight.", "The empty d shell of Ba is projected on for the shares, and not for the counts.", "The d shells of Ba and La are wide enough to take in part of the neighbours' states, so their weight in the filled states and at the Fermi level can be too high.", "The f shell of La is empty in the free atom, so its count is mixed in from other states, and its weight in the filled states and at the Fermi level depends much on the projection.", "These states are calculated without spin–orbit coupling, which would split Ba 5p and Sb 5p."], "structure": {"cell": {"a": 5.003, "c": 27.24}, "sites": [["Ba", "4e", 0, 0, 0.3045], ["La", "8g", 0, 0.5, 0.0818], ["Sb", "2a", 0, 0, 0], ["Sb", "4e", 0, 0, 0.1689], ["N", "4e", 0, 0, 0.405]], "relaxed_in": "r²SCAN+rVV10", "starting_structure": "a calculated one from the Alexandria database"}, "values": {"filled_shells": {"Ba 5p": {"electrons_per_atom": 5.9, "centre_eV": -13.97, "lower_mark_eV": -14.2, "upper_mark_eV": -13.2}, "La 5d": {"electrons_per_atom": 1.8, "centre_eV": -2.51, "lower_mark_eV": -5.6, "upper_mark_eV": -0.8}, "La 4f": {"electrons_per_atom": 0.2, "centre_eV": -1.96, "lower_mark_eV": -3.4, "upper_mark_eV": -1.0}, "Sb 5s": {"electrons_per_atom": 1.6, "centre_eV": -8.97, "lower_mark_eV": -9.4, "upper_mark_eV": -8.6}, "Sb 5p": {"electrons_per_atom": 4.1, "centre_eV": -2.14, "lower_mark_eV": -3.1, "upper_mark_eV": -1.4}, "N 2p": {"electrons_per_atom": 4.0, "centre_eV": -2.41, "lower_mark_eV": -3.4, "upper_mark_eV": -1.5}}, "states_at_the_fermi_level_per_eV_per_atom": 0.28, "mean_states_per_eV_per_atom_in_ranges_from_the_fermi_level": {"−1.5 to 0 eV": 0.21, "−0.3 to 0 eV": 0.25, "0 to 0.3 eV": 0.31, "0 to 1.5 eV": 0.61}, "shares_at_the_fermi_level_percent": {"La 5d": 75, "Sb 5p": 7, "Ba 5d": 6, "La 4f": 6, "N 2p": 2, "the rest": 4}, "states_at_the_fermi_level_per_eV_per_atom_of_its_element": {"Ba 5d": 0.087, "La 5d": 0.57, "La 4f": 0.044, "Sb 5s": 0.002, "Sb 5p": 0.075, "N 2p": 0.031}}, "ground_state": {"method": "r²SCAN+rVV10", "program": "our DFT code", "energy_above_hull_meV_per_atom": 59, "magnetic_order": "none"}, "notes_on_the_results": {"notes": ["Within 1.5 eV of the Fermi level the density of states, per eV and atom and averaged over about 0.1 eV, is highest (1.06) at the lower end of that range. Unaveraged, it is under 0.002, as in a gap or a very light band, from about −0.89 to −0.49 eV."]}, "run_times": {"this_property": ["Our DFT code, r²SCAN+rVV10 single point with density of states, 2 runs (11 atoms, 7×7×7 k-mesh, 14×14×14 k-mesh for the density of states): 47 to 56 s each on 16 vCPUs (AMD EPYC).", "Of these, the runs added for the analysis of the shells (methods run: r²SCAN+rVV10) used 15 vCPU-minutes.", "Of these, the runs added for the analysis of the Fermi level (methods run: r²SCAN+rVV10) used 13 vCPU-minutes.", "A calculation may also rest on runs that weren't added for it."]}}